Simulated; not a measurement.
{"series": "Reduction of Ru(IV) with 1 × fluoride, at a net charge of q, to Ru(III), with a proton for each electron", "what_changes": "the net charge q, by protons", "about": "These values are gathered from the members' own records, and the series may have further members that aren't given here. A pair of members is compared in the methods that have both. The methods disagree on it if two put it in opposite orders, each by more than any stated margin, and it's otherwise too close to tell if one is within that margin. Signs are counted likewise. A percentage is null where the mean size is within the margin. Agreement between methods doesn't show that they're right.", "quantities": [{"quantity": "standard potential against the hydrogen electrode, in V, with 12 outer waters", "methods_and_checks": ["Single points in def2-TZVPD and SMD water, with any CCSD(T) in a local approximation (DLPNO) and near its basis limit, on B3LYP-D4's structures and vibrations of the lowest forms that a learned potential proposed, at 25 °C. Any CCSD(T) has ωB97M-V's outer waters. All methods share their arrangements, which scatter by about 6 kJ/mol a solute, so small differences between members may be chance. Against 76 potentials that were measured, or follow from measured constants, ωB97M-V's values with 12 outer waters were 0.20 V off on average (34% of their mean size), with a mean error of +0.12. The other methods' average misses were: PBE0-D3(BJ) 0.19, r²SCAN-D4 0.31, CCSD(T) 0.08 (on 12). Between like-charged cases that differ only in the ion or the ligand, the 104 changes were off by 35% of their measured mean size, and 96% of the 83 of 0.2 V or more had the right sign. Within one oxidation state, the 46 changes were off by 14% of their measured mean size, and 100% of the 35 of 0.2 V or more had the right sign. The check of ωB97M-V, whose marks were 0.3 V, 50% and 85%, was passed."], "members": [{"member": "q = +2", "note": "[RuF(OH)(H₂O)₄]²⁺ + H⁺ + e⁻ ⇌ [RuF(H₂O)₅]²⁺.", "ωB97M-V": 1.43, "PBE0-D3(BJ)": 1.13, "r²SCAN-D4": 0.63}, {"member": "q = +1", "note": "[RuF(OH)₂(H₂O)₃]⁺ + H⁺ + e⁻ ⇌ [RuF(OH)(H₂O)₄]⁺.", "ωB97M-V": 1.23, "PBE0-D3(BJ)": 0.87, "r²SCAN-D4": 0.43}, {"member": "q = 0", "note": "[RuF(OH)₃(H₂O)₂] + H⁺ + e⁻ ⇌ [RuF(OH)₂(H₂O)₃].", "ωB97M-V": 1.05, "PBE0-D3(BJ)": 0.74, "r²SCAN-D4": 0.3}, {"member": "q = −1", "note": "[RuF(OH)₄(H₂O)]⁻ + H⁺ + e⁻ ⇌ [RuF(OH)₃(H₂O)₂]⁻. Its record lists a doubt.", "ωB97M-V": 0.81, "PBE0-D3(BJ)": 0.53, "r²SCAN-D4": 0.09}], "agreement": {"margin": 0.05, "all methods": {"on_each_member's_sign": {"agree": 4, "disagree": 0}, "on_each_pair's_order": {"agree": 6, "disagree": 0}}, "PBE0-D3(BJ) against ωB97M-V": {"on_each_member's_sign": {"agree": 4, "disagree": 0}, "on_each_pair's_order": {"agree": 6, "disagree": 0}, "mean_difference": -0.312, "mean_absolute_difference_as_percent_of_the_mean_size": 27.7, "mean_absolute_difference_in_changes_between_members_as_percent_of_their_mean_size": 12.3}, "r²SCAN-D4 against ωB97M-V": {"on_each_member's_sign": {"agree": 4, "disagree": 0}, "on_each_pair's_order": {"agree": 6, "disagree": 0}, "mean_difference": -0.768, "mean_absolute_difference_as_percent_of_the_mean_size": 67.9, "mean_absolute_difference_in_changes_between_members_as_percent_of_their_mean_size": 14.2}}}, {"quantity": "standard potential against the hydrogen electrode, in V, with no outer waters", "methods_and_checks": ["Single points in def2-TZVPD and SMD water, with any CCSD(T) in a local approximation (DLPNO) and near its basis limit, on B3LYP-D4's structures and vibrations of the lowest forms that a learned potential proposed, at 25 °C. Each species' form was chosen by ωB97M-V, allowing for outer waters, and so needn't be its lowest without them, or in another method. Against 76 potentials that were measured, or follow from measured constants, ωB97M-V's values with no outer waters were 0.47 V off on average (83% of their mean size), with a mean error of +0.43. The other methods' average misses were: PBE0-D3(BJ) 0.36, r²SCAN-D4 0.27, LC-ωPBE-D3(BJ) 0.44, CCSD(T) 0.29 (on 12). Between like-charged cases that differ only in the ion or the ligand, the 104 changes were off by 29% of their measured mean size, and 99% of the 83 of 0.2 V or more had the right sign. Within one oxidation state, the 46 changes were off by 18% of their measured mean size, and 100% of the 35 of 0.2 V or more had the right sign. The check of ωB97M-V, whose marks were 0.3 V, 50% and 85%, was missed."], "members": [{"member": "q = +2", "note": "[RuF(OH)(H₂O)₄]²⁺ + H⁺ + e⁻ ⇌ [RuF(H₂O)₅]²⁺.", "ωB97M-V": 1.6, "PBE0-D3(BJ)": 1.28, "r²SCAN-D4": 0.8, "LC-ωPBE-D3(BJ)": 1.51}, {"member": "q = +1", "note": "[RuF(OH)₂(H₂O)₃]⁺ + H⁺ + e⁻ ⇌ [RuF(OH)(H₂O)₄]⁺.", "ωB97M-V": 1.22, "PBE0-D3(BJ)": 0.9, "r²SCAN-D4": 0.44, "LC-ωPBE-D3(BJ)": 1.12}, {"member": "q = 0", "note": "[RuF(OH)₃(H₂O)₂] + H⁺ + e⁻ ⇌ [RuF(OH)₂(H₂O)₃].", "ωB97M-V": 0.75, "PBE0-D3(BJ)": 0.42, "r²SCAN-D4": -0.02, "LC-ωPBE-D3(BJ)": 0.63}, {"member": "q = −1", "note": "[RuF(OH)₄(H₂O)]⁻ + H⁺ + e⁻ ⇌ [RuF(OH)₃(H₂O)₂]⁻. Its record lists a doubt.", "ωB97M-V": 0.49, "PBE0-D3(BJ)": 0.18, "r²SCAN-D4": -0.27, "LC-ωPBE-D3(BJ)": 0.38}], "agreement": {"margin": 0.05, "all methods": {"on_each_member's_sign": {"agree": 2, "disagree": 1, "too_close_to_tell": 1}, "on_each_pair's_order": {"agree": 6, "disagree": 0}}, "PBE0-D3(BJ) against ωB97M-V": {"on_each_member's_sign": {"agree": 4, "disagree": 0}, "on_each_pair's_order": {"agree": 6, "disagree": 0}, "mean_difference": -0.32, "mean_absolute_difference_as_percent_of_the_mean_size": 31.5, "mean_absolute_difference_in_changes_between_members_as_percent_of_their_mean_size": 1.6}, "r²SCAN-D4 against ωB97M-V": {"on_each_member's_sign": {"agree": 2, "disagree": 1, "too_close_to_tell": 1}, "on_each_pair's_order": {"agree": 6, "disagree": 0}, "mean_difference": -0.778, "mean_absolute_difference_as_percent_of_the_mean_size": 76.6, "mean_absolute_difference_in_changes_between_members_as_percent_of_their_mean_size": 3.4}, "LC-ωPBE-D3(BJ) against ωB97M-V": {"on_each_member's_sign": {"agree": 4, "disagree": 0}, "on_each_pair's_order": {"agree": 6, "disagree": 0}, "mean_difference": -0.105, "mean_absolute_difference_as_percent_of_the_mean_size": 10.3, "mean_absolute_difference_in_changes_between_members_as_percent_of_their_mean_size": 2.6}}}]}